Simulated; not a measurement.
{"material": "amorphous Ge₃₂S₃₈Te₁₈Se₁₂", "nominal_atomic_percent": {"Ge": 32.0, "S": 38.0, "Se": 12.0, "Te": 18.0}, "how_its_cells_were_made": "A learned potential (a NEP) cooled 6 melts of about 100 atoms (starting temperature 1200 K) at 0.7 K/ps, under 0.3 GPa, and another, PET-MAD, annealed them. VASP, in r²SCAN+rVV10 without spin, then relaxed each glass's atoms and volume at 0 K. The melts were cooled under a load, which was chosen to bring six trial glasses near their measured densities. So fast a quench leaves more disorder than a real glass has, and the composition may really crystallise or unmix.", "cell": "Number 6 of 6. One cell's values scatter about the glass's.", "atoms_in_the_cell": {"Ge": 32, "S": 38, "Se": 12, "Te": 18}, "structure": {"method": "A learned potential's quench, last relaxed in r²SCAN+rVV10 by our DFT code.", "cubic_cell_side_angstrom": 14.212, "positions_angstrom": {"Ge": [[13.0, 8.57, 3.42], [3.36, 7.88, 5.09], [5.25, 3.79, 5.5], [3.45, 11.46, 11.73], [5.22, 11.8, 1.96], [1.37, 6.02, 2.69], [0.27, 0.34, 2.66], [2.22, 12.87, 0.44], [9.04, 6.87, 8.65], [10.39, 6.87, 0.04], [8.2, 5.58, 5.44], [2.03, 4.88, 5.96], [6.86, 0.66, 10.71], [6.55, 12.01, 13.11], [3.91, 10.92, 9.36], [4.78, 11.17, 5.8], [11.72, 0.99, 11.09], [7.23, 10.18, 1.9], [1.2, 0.4, 6.17], [0.91, 5.55, 11.48], [10.14, 4.37, 2.79], [10.14, 12.46, 4.16], [1.84, 0.54, 9.22], [2.39, 10.96, 6.27], [10.05, 1.44, 3.42], [13.28, 0.38, 13.64], [13.69, 12.27, 3.65], [7.27, 2.64, 7.18], [7.1, 5.66, 11.66], [5.19, 2.86, 11.95], [7.92, 7.18, 0.0], [2.35, 8.25, 10.9]], "S": [[11.57, 3.03, 3.86], [0.76, 7.18, 9.81], [7.7, 7.2, 6.86], [12.09, 11.95, 5.21], [2.4, 0.35, 1.87], [11.17, 4.96, 0.91], [0.03, 10.44, 2.62], [13.92, 1.29, 11.69], [9.64, 6.27, 3.84], [14.09, 0.31, 7.89], [1.42, 12.6, 5.0], [13.36, 1.67, 1.26], [5.62, 4.05, 7.69], [3.48, 6.38, 6.75], [8.54, 2.82, 2.49], [1.64, 4.21, 1.42], [4.77, 1.34, 10.34], [3.67, 2.51, 13.53], [3.22, 3.49, 4.68], [3.04, 13.45, 12.61], [1.93, 11.42, 8.39], [0.29, 1.62, 4.51], [4.13, 8.7, 9.59], [8.34, 5.08, 9.88], [13.99, 7.21, 1.76], [7.2, 12.7, 11.09], [1.56, 10.22, 11.73], [5.08, 4.9, 11.1], [5.07, 10.37, 12.81], [1.51, 9.04, 5.63], [6.31, 5.32, 4.26], [7.19, 7.82, 12.17], [11.11, 0.27, 13.15], [3.14, 11.06, 1.41], [6.37, 1.88, 5.28], [10.71, 2.84, 10.53], [6.69, 7.99, 1.69], [0.41, 5.69, 4.68]], "Se": [[3.25, 0.79, 7.13], [9.31, 0.18, 5.31], [7.37, 2.06, 12.53], [8.82, 9.02, 9.65], [9.26, 3.8, 6.58], [14.13, 12.43, 14.17], [2.68, 6.85, 12.73], [5.42, 9.05, 4.99], [0.58, 4.0, 7.59], [5.94, 13.6, 0.55], [3.44, 7.13, 2.84], [7.51, 4.83, 13.88]], "Te": [[11.1, 13.27, 9.45], [11.47, 6.34, 7.84], [11.18, 6.71, 11.75], [10.11, 10.14, 7.74], [12.46, 8.91, 8.38], [13.58, 9.1, 13.59], [12.48, 4.34, 11.68], [11.77, 10.68, 12.14], [5.91, 11.79, 8.01], [10.59, 13.58, 1.9], [8.28, 0.71, 8.58], [4.06, 4.21, 1.02], [8.72, 10.24, 4.14], [5.34, 13.09, 4.19], [13.31, 11.82, 10.14], [2.02, 3.54, 9.6], [8.64, 10.81, 14.02], [11.41, 9.09, 1.13]]}}, "density": {"method": "The volume that VASP's r²SCAN+rVV10 gave after the learned potential's quench.", "known_error": "It was about 4% under the measured density in 32 chalcogenide glasses and films.", "g_per_cm3": 3.93}, "thermal_conductivity": {"method": "Calculated by the harmonic theory of Allen and Feldman, in r²SCAN+rVV10 without spin, by our plane-wave PAW DFT code. That relaxed the cell's atoms again at its volume, to 0.003 eV/Å, and found its force constants by perturbation theory, at 300 eV and Γ. They were interpolated to 4×4×4 wavevectors, with the long-ranged forces of the Born charges. A mode's diffusivity sums its couplings to the others by the heat flux, and we gave that sum's delta function a Gaussian's standard deviation of 0.49 meV, which is four spacings of the lower half of the modes. The modes have Bose–Einstein statistics, and the structure is frozen at every temperature. Anharmonicity, the long free paths of sound waves, any electrons' heat and a film's interfaces are left out.", "known_error": "It usually reads low, and it failed its check on changes. For about 35 chalcogenide glasses and films at room temperature, it gave a median of about 0.75 of the measured value, and 0.6 to 1.15 for eight in ten. Most bulk selenides read about 0.7, as did Ge₂Sb₂Te₅, the best-measured film, while one laboratory's films and two Te-rich glasses mostly read high. It followed the changes among bulk Ge–Ga–Se glasses, but among like tellurides it did worse than assuming none. Other temperatures are unchecked, and many such glasses soften or crystallise below 600 K.", "at_300_k_w_per_m_k": 0.166, "along_x_y_and_z_at_300_k_w_per_m_k": [0.14, 0.175, 0.183], "by_temperature_w_per_m_k": {"100 K": 0.143, "150 K": 0.155, "200 K": 0.161, "250 K": 0.164, "300 K": 0.166, "400 K": 0.168, "500 K": 0.169, "600 K": 0.17}}, "dielectric_response": {"method": "Perturbation theory in r²SCAN+rVV10 by our DFT code, on one shifted k-point, with the ions' part from the harmonic modes at Γ. One soft mode can dominate that part in a cell.", "known_error": "These weren't checked against measurements, and defect levels in a quenched cell's gap can inflate them. In 99 chalcogenide cells the electronic constant was a median 6% above that of a method in VASP, and the static one 9%. In this cell, the program warned that the k-points may be too few for this response.", "electronic_dielectric_constant": 7.39, "static_dielectric_constant": 10.9, "mean_born_charges_e": {"Ge": 2.46, "S": -1.65, "Se": -1.17, "Te": -0.1}}, "run_times": ["r²SCAN+rVV10 relaxation, perturbation theory with a field and Allen–Feldman sums in our DFT code (100 atoms): 795 s on 16 vCPUs (AMD EPYC)."]}